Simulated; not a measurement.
{"formula": "Rb2RhCl6", "space_group": "Fm-3m", "property": "Bader charges", "method": {"name": "r²SCAN+rVV10, with Bader's analysis of the density", "program": "our DFT code", "known_error": "In our tests on over 100 crystals, our DFT code's and VASP's mean charges of an element differed by 0.01 e in the median, and by about 0.3 e at most, in perchlorates, where our DFT code's match a calculation with all the electrons."}, "notes": ["A Bader charge is not an oxidation state: in a salt it's usually smaller, and in an alloy it also counts how the atoms share the space.", "Our own script averages the atoms' charges, and gives any maximum of the density on a bond between two like atoms of a non-metal or metalloid to those atoms.", "Electrons between the atoms, as in an electride, count as an atom's unless the density has a maximum there.", "The remaining notes are on the crystal's structure and ground state.", "Without a U, r²SCAN+rVV10 can turn an insulating oxide or halide with moments into a metal.", "r²SCAN+rVV10 can give a metal moments that are too large, or that the real one lacks, and can choose the wrong order."], "caution": "The crystal's structure or ground state is in some doubt; see the notes after the results.", "structure": {"cell": {"a": 9.745}, "sites": [["Rb", "8c", 0.25, 0.25, 0.25], ["Rh", "4a", 0, 0, 0], ["Cl", "24e", 0.2385, 0, 0]], "relaxed_in": "r²SCAN+rVV10", "starting_structure": "a calculated one, made by putting other elements into a structure from the Materials Project or the Crystallography Open Database and relaxing it with the learned potential PET-OMat"}, "values": {"mean_charges_e": {"Rb": 0.87, "Rh": 1.15, "Cl": -0.48}, "mean_basin_volumes_Å3": {"Rb": 25.7, "Rh": 12.5, "Cl": 27.9}}, "ground_state": {"method": "r²SCAN+rVV10", "program": "our DFT code", "energy_above_hull_meV_per_atom": 0, "magnetic_order": "ferromagnetic"}, "notes_on_the_results": {"notes": ["The remaining notes are on the crystal's structure and ground state.", "The Rh ions lie on a symmetry axis and, by a rough count from the net moment, may have their d level partly filled. Uniform strains that split it led to no clearly lower state, but no run started from a Jahn–Teller distortion that alternates from ion to ion. So r²SCAN+rVV10 could have missed a gap that needs such a distortion, or an order of the orbitals or charges.", "The ground state leaves out spin–orbit coupling, which is strong on Rh, and can change or remove the moments, and with them the order and any gap."]}, "run_times": {"this_property": ["Our DFT code, r²SCAN+rVV10 single point with Bader charges (9 atoms, 8×8×8 k-mesh, spin-polarised): 21 s on 16 vCPUs (Intel Xeon)."]}}